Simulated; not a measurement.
{"formula": "Ag3Bi3TiS8", "space_group": "R-3m", "property": "band gap", "method": {"name": "HSE06, without phonons or spin–orbit coupling, but for the values that name the coupling", "program": "dft", "known_error": "In our tests on 56 compounds of Tl, Pb or Bi, HSE06 without spin–orbit coupling missed the measured gap by 0.5 eV on average, and was usually too wide."}, "notes": ["The change that spin–orbit coupling makes to the gap is from HSE06 made self-consistent with it.", "In our tests on 16 gaps under 4 eV, HSE06 with the coupling was 0.2 eV narrower than measured on average, and it can be 1 eV narrower in an ionic crystal.", "Coordinates of k are in the reciprocal axes of the conventional cell."], "values": {"band_gap_eV": 1.24, "gap_type": "indirect", "valence_top_at": "zone-boundary point k = (0, 0.5, 1)", "conduction_bottom_at": "zone-boundary point k = (0.5, 0, 0.5)", "least_direct_gap_eV": 1.28, "least_direct_gap_at": "zone-boundary point k = (0, 0.5, 1)", "band_gap_with_spin_orbit_eV": 0.87, "least_direct_gap_with_spin_orbit_eV": 1.05}, "structure": {"cell": {"a": 7.88, "c": 19.103}, "sites": [["Ag", "9d", 0.5, 0, 0.5], ["Bi", "9e", 0.5, 0, 0], ["Ti", "3a", 0, 0, 0], ["S", "6c", 0, 0, 0.2455], ["S", "18h", 0.1483, 0.8517, 0.0756]], "relaxed_in": "r²SCAN", "starting_structure": "a calculated one from the Alexandria database"}, "ground_state": {"method": "r²SCAN", "program": "dft", "energy_above_hull_meV_per_atom": 30, "band_gap_eV": 0.63, "band_gap_with_spin_orbit_eV": 0.55, "magnetic_order": "none"}, "notes_on_the_results": {"notes": ["The coupling changes the ground state's gap, and its direct gaps on average, by so little that the bands are taken not to be inverted by it."]}, "run_times": {"this_property": ["HSE06 single point with band energies, 2 runs (15 atoms): 27 s (3×3×3 k-mesh, bands at 3 k-points) and 33 s (50 k-points, bands at 2 k-points) on 16 vCPUs (AMD EPYC).", "HSE06+SOC single point with band energies (15 atoms, 3×3×3 k-mesh, bands at 2 k-points): 99 s on 32 vCPUs (AMD EPYC).", "Together these used 69 vCPU-minutes."]}}